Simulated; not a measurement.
{"title": "the dangling bond of (*Si)(*SiH)₂Si• taking F from CHF₃, on Si(110), with one H on each top Si atom", "sort": "a dangling bond's halogenation", "process": "chemical etching, by neutral molecules or atoms in a vacuum, with no ions, light or solvent", "equation": "(*Si)(*SiH)₂Si• + CHF₃(g) → (*Si)(*SiH)₂SiF + CHF₂(g)", "notation": "A star marks an atom that is bound to the rest of the solid, a dot a dangling bond, and (g) one molecule or atom in the gas.", "surface": "Si(110), with one H on each top Si atom. On the reacting Si atom, H was taken off, which leaves a dangling bond.", "molecules": ["CHF₃, trifluoromethane"], "series": [{"series": "A dangling bond takes a halogen from a molecule (the surface: Si(110), with one H on each top Si atom; the site: 1; the atom's end groups: none; the atom's bonds to the solid: 3)", "what_changes": "the etchant", "here": "CHF₃"}, {"series": "A dangling bond takes a halogen from a molecule (the etchant: CHF₃; the atom's end groups: none; the atom's bonds to the solid: 3)", "what_changes": "the surface and its site", "here": "Si(110), with one H on each top Si atom; site 1; (*Si)(*SiH)₂Si"}], "method": {"slab": "The slab was cut from the bulk crystal, with 5 atomic layers and an H-capped back. The lowest layer and its H are held. For this record DFT relaxed all but the 24 held atoms of the slab's 83 (Si₆₀H₂₃), in a periodic cell of 11.53 by 10.87 Å at 90° (1.25 nm²) that is 27.5 Å high. The cell's sides and the held atoms' places were set beforehand, with our DFT code, another plane-wave PAW code.", "dft": "Plane-wave PAW DFT in VASP 6.6.1, with a cutoff of 500 eV, a 2×2 mesh of k-points shifted from Γ by 0.5 and 0.5 of a step, Gaussian smearing of 0.01 eV and a dipole correction. Each gas is one molecule in a box, at the same cutoff. The PAW datasets are VASP's C_GW_new, F_GW_new, H_GW and Si, whose projectors are applied in real space on slabs. Structures were converged on r²SCAN+rVV10's own forces, to 0.03 eV/Å unless a doubt says otherwise, by our optimiser, in which a learned potential only chooses the next point. Each energy is then a single point from a fresh start, with its total moment held at a whole number. Where a closed shell on a slab had orbitals that polarise easily, or a narrow gap, a start with opposed moments was tried too, and a triplet if that won, if the gap was narrow or, in r²SCAN+rVV10, if one atom had filled and empty levels close together. A molecule with a small gap was tried at other total moments. Other methods began from r²SCAN+rVV10's moments, and on a slab kept an open shell's total. The lowest state is given, and that search can miss a lower one. The values in HSE06-D3(BJ), rev-vdW-DF2 and RPBE are such single points on r²SCAN+rVV10's structures, and not those methods' own minima or saddles. RPBE has no dispersion term, so can put a state that dispersion binds, as it does a large adsorbed molecule, far too high. Short launches in RPBE start each run, seed its spins, and print the charges of r²SCAN+rVV10's orbitals, which they then hold still. Their energies and forces, of which VASP can warn, aren't used. HSE06's exact exchange is on VASP's coarser grid (PRECFOCK = Fast), which by an estimate puts about 1% of such cases off by 0.02 to 0.05 eV, or over 10% of a small value.", "search": "Paths were searched with the potential PET-MAD (PET-MAD-S 1.6, learned from r²SCAN without spin), with D3(BJ) added. From 1 choice of reacting atoms it relaxed 112 poses with the bonds half made, tried to climb from 16 of them to saddles, and drove the bonds from 26 other starts, and found 4 paths, repeats included. 3 of the lowest paths were then tried in DFT. The record gives one that runs downhill from the gas if there is one, and otherwise the lowest, preferring those without side reactions. Each saddle has a negative curvature in DFT, and was followed down on both sides. A lower path, or another reaction altogether, may exist. Any barrier between the gas and the path's start wasn't searched for in DFT. Beside those counts, a second search from 40 new starts, with another learned potential, offered DFT two further paths. The lowest product was also sought by a second search, from new starts.", "clusters": "A value “on a cluster” is the slab's in HSE06-D3(BJ), plus the named method's less HSE06-D3(BJ)'s on CH10F3Si4, which is cut from each structure around the reacting atoms, with H on its 7 cut bonds. A gas is its own cluster. Those runs are PySCF's, all-electron and scalar-relativistic (X2C), with density fitting and no counterpoise correction. The functionals are in x2c-TZVPPall with added diffuse functions, and the VV10 and rVV10 terms are evaluated on densities that were converged without them. CCSD(T) is on restricted Hartree–Fock orbitals in x2c-TZVPPall, with a frozen core, and without the empty natural orbitals that MP2 and HSE06 hardly fill. MP2 adds those orbitals and the step to x2c-QZVPPall with diffuse functions, without extrapolating. Whatever the cluster leaves out, such as most of a molecule's binding by dispersion, stays the hybrid's. As a test of the cut, the change from r²SCAN+rVV10 to HSE06-D3(BJ) in the barrier differs by 0.05 eV between cluster and slab, or 4% of that value. In six steps of deposition, ωB97M-V's values on a cluster lay a mean 0.07 eV (6%) from its values on the whole slab in our DFT code, mostly binding more, and 0.19 eV (25%) for one adsorption.", "zero_point_terms": "They are harmonic, from the vibrations of 11 atoms at and around the reacting bonds, with all the others held. DFT's are from central differences of 0.03 Å, which soften the turning of an X–H, so that a free H₂'s or HF's reads up to about 200i cm⁻¹. "}, "known_errors": ["For five abstractions of H from silanes and germane by H or Br atoms in the gas, whose measured activation energies are 0.03 to 0.22 eV, r²SCAN+rVV10 and HSE06-D3(BJ) gave no barrier, and CCSD(T) on r²SCAN+rVV10's paths was 67% too low, so all missed our mark. These checks, and any counts of repeated searches, are from calculations in our DFT code, another code. The quickest 26 of 28 steps that were searched afresh in both codes had the same sort of outcome, though in one a search found only a part of the path. Their r²SCAN+rVV10 barriers and other energies differed by a mean 0.018 eV (under 2%), and by at most 0.05 eV but for two reaction energies (0.13 and 0.28 eV), whose searches probably found different products. The other 2 weren't compared.", "In a random 44 steps with a whole barrier, a harder search from another seed moved that by a mean 0.04 eV (3%), and lowered no highest saddle by over 0.05 eV, but in two it found only a barrier 0.3 or 0.5 eV (5 or 48%) higher. Of eight with a partial or stray path, it lowered one by 1.05 eV (75% of those barriers' mean). Of 11 with no barrier, it gave a saddle in one. ", "Energies are electronic ones, extrapolated to no smearing, with no zero-point, thermal or entropy terms and no spin–orbit coupling. They hold for this slab and coverage, and the slab's size wasn't varied for this case."], "doubts": ["Semilocal DFT spreads an unpaired electron too widely, which usually lowers a radical's barriers, and can remove them."], "reacting_bonds": {"mechanism_searched": "The reacting Si atom takes F from the molecule, whose rest leaves as a radical. Its taking H instead wasn't searched, and may be easier.", "site_and_mechanism": "directly", "bonds_to_form": ["Si49–F86"], "bonds_to_break": ["F86–C84"]}, "outcome": "One saddle was found on the path.", "values": [{"quantity": "barrier", "definition": "The energy of the saddle less that of the adsorbed complex. The path itself starts 0.04 eV above the latter, and no barrier between those two was calculated.", "eV": {"r²SCAN+rVV10": 1.15, "CCSD(T) on a cluster": 1.67, "HSE06-D3(BJ)": 1.44, "rev-vdW-DF2": 0.97, "RPBE": 1.08, "ωB97M-V on a cluster": 1.49}, "agreement": "The slab's 3 methods with dispersion span 0.47 eV, or 41% of r²SCAN+rVV10's value.", "zero_point_term_to_add_eV": {"r²SCAN+rVV10": -0.09}}, {"quantity": "saddle's energy from the gas", "definition": "The energy of the saddle less that of the reactants apart. It's negative where the saddle lies below the gas's level.", "eV": {"r²SCAN+rVV10": 0.97, "CCSD(T) on a cluster": 1.53, "HSE06-D3(BJ)": 1.27, "rev-vdW-DF2": 0.8, "RPBE": 1.18, "ωB97M-V on a cluster": 1.35}, "agreement": "The slab's 3 methods with dispersion agree on the sign, and span 0.47 eV, or 48% of r²SCAN+rVV10's value. RPBE, without dispersion, has the same sign as r²SCAN+rVV10.", "zero_point_term_to_add_eV": {"r²SCAN+rVV10": -0.08}}, {"quantity": "reverse barrier", "definition": "The energy of the saddle less that of the path's end.", "eV": {"r²SCAN+rVV10": 1.48, "CCSD(T) on a cluster": 1.94, "HSE06-D3(BJ)": 1.6, "rev-vdW-DF2": 1.21, "RPBE": 1.37, "ωB97M-V on a cluster": 1.78}, "agreement": "The slab's 3 methods with dispersion span 0.39 eV, or 26% of r²SCAN+rVV10's value.", "zero_point_term_to_add_eV": {"r²SCAN+rVV10": -0.01}}, {"quantity": "largest rise", "definition": "Each method's own largest rise from one state to a later one, between the reactants and the products, among the states that it calculated. In r²SCAN+rVV10 it's from the adsorbed complex to the saddle.", "eV": {"r²SCAN+rVV10": 1.15, "CCSD(T) on a cluster": 1.67, "HSE06-D3(BJ)": 1.44, "rev-vdW-DF2": 0.97, "RPBE": 1.18, "ωB97M-V on a cluster": 1.49}, "agreement": "The slab's 3 methods with dispersion span 0.47 eV, or 41% of r²SCAN+rVV10's value.", "zero_point_term_to_add_eV": {"r²SCAN+rVV10": -0.09}}, {"quantity": "adsorption energy", "definition": "The energy of the adsorbed complex less that of the reactants apart. It's negative where the gas binds, before it reacts. Only places near the reacting sites were searched.", "eV": {"r²SCAN+rVV10": -0.18, "CCSD(T) on a cluster": -0.15, "HSE06-D3(BJ)": -0.17, "rev-vdW-DF2": -0.17, "RPBE": 0.1, "ωB97M-V on a cluster": -0.14}, "agreement": "The slab's 3 methods with dispersion agree on the sign, and span 0.01 eV, or 6% of r²SCAN+rVV10's value. RPBE, without dispersion, has the opposite sign to r²SCAN+rVV10.", "zero_point_term_to_add_eV": {"r²SCAN+rVV10": 0.01}}, {"quantity": "reaction energy", "definition": "The energy of the products apart less that of the reactants apart. It's negative where the step releases energy. The surface after was relaxed from this path's end, and may not be in its lowest form.", "eV": {"r²SCAN+rVV10": -0.37, "CCSD(T) on a cluster": -0.3, "HSE06-D3(BJ)": -0.21, "rev-vdW-DF2": -0.28, "RPBE": -0.28, "ωB97M-V on a cluster": -0.31}, "agreement": "The slab's 3 methods with dispersion agree on the sign, and span 0.16 eV, or 43% of r²SCAN+rVV10's value. RPBE, without dispersion, has the same sign as r²SCAN+rVV10.", "zero_point_term_to_add_eV": {"r²SCAN+rVV10": -0.09}}, {"quantity": "reaction energy before anything leaves", "definition": "The energy of the path's end less that of the reactants apart.", "eV": {"r²SCAN+rVV10": -0.51, "CCSD(T) on a cluster": -0.41, "HSE06-D3(BJ)": -0.33, "rev-vdW-DF2": -0.41, "RPBE": -0.2, "ωB97M-V on a cluster": -0.43}, "agreement": "The slab's 3 methods with dispersion agree on the sign, and span 0.18 eV, or 35% of r²SCAN+rVV10's value. RPBE, without dispersion, has the same sign as r²SCAN+rVV10.", "zero_point_term_to_add_eV": {"r²SCAN+rVV10": -0.06}}, {"quantity": "desorption energy of what leaves", "definition": "The energy of the products apart less that of the path's end. It includes the surface's relaxation afterwards, and no barrier to it was searched for.", "eV": {"r²SCAN+rVV10": 0.15, "CCSD(T) on a cluster": 0.12, "HSE06-D3(BJ)": 0.12, "rev-vdW-DF2": 0.13, "RPBE": -0.08, "ωB97M-V on a cluster": 0.12}, "agreement": "The slab's 3 methods with dispersion agree on the sign, and span 0.03 eV, or 20% of r²SCAN+rVV10's value. RPBE, without dispersion, has the opposite sign to r²SCAN+rVV10.", "zero_point_term_to_add_eV": {"r²SCAN+rVV10": -0.03}}], "rate_constants": {"about": "log₁₀ of rates in s⁻¹ over one saddle at one site, by harmonic transition-state theory. Each takes its method's energies, and r²SCAN+rVV10's quantum vibrations of the atoms that the zero-point terms cover, with those under 50 cm⁻¹ raised to that. The spread is that of the methods with dispersion. It isn't the whole error, since tunnelling, other paths, anharmonic motion and the other atoms' entropy are left out. None is given where a barrier is too low for the theory, or from a molecule that the method binds by under 3kT. They haven't been checked against measurements, and aren't rates of growth or etching.", "tables": [{"of": "From the gas over the saddle. It's for a free site and an ideal gas at 1 Torr, and holds while adsorbed molecules mostly desorb again. None is given where they would mostly fill the site.", "rates": [{"celsius": 25, "log10_per_second": {"r²SCAN+rVV10": -13.3, "CCSD(T) on a cluster": -22.8, "HSE06-D3(BJ)": -18.5, "rev-vdW-DF2": -10.4, "RPBE": -16.9, "ωB97M-V on a cluster": -19.9}, "spread_in_decades": 12.4}, {"celsius": 250, "log10_per_second": {"r²SCAN+rVV10": -6.2, "CCSD(T) on a cluster": -11.6, "HSE06-D3(BJ)": -9.2, "rev-vdW-DF2": -4.6, "RPBE": -8.3, "ωB97M-V on a cluster": -10.0}, "spread_in_decades": 7.0}, {"celsius": 600, "log10_per_second": {"r²SCAN+rVV10": -2.2, "CCSD(T) on a cluster": -5.4, "HSE06-D3(BJ)": -4.0, "rev-vdW-DF2": -1.2, "RPBE": -3.4, "ωB97M-V on a cluster": -4.4}, "spread_in_decades": 4.2}]}, {"of": "From the adsorbed complex over the saddle. The molecule can desorb instead, so this doesn't rank gases by how readily they react.", "rates": [{"celsius": 25, "log10_per_second": {"r²SCAN+rVV10": -5.5, "CCSD(T) on a cluster": -14.3, "HSE06-D3(BJ)": -10.4, "rev-vdW-DF2": -2.5, "RPBE": null, "ωB97M-V on a cluster": -11.3}, "spread_in_decades": 11.8}, {"celsius": 250, "log10_per_second": {"r²SCAN+rVV10": 2.5, "CCSD(T) on a cluster": null, "HSE06-D3(BJ)": -0.3, "rev-vdW-DF2": 4.2, "RPBE": null, "ωB97M-V on a cluster": null}}]}, {"of": "Backwards from the path's end over the saddle. The molecule can desorb instead, so this doesn't rank gases by how readily they react.", "rates": [{"celsius": 25, "log10_per_second": {"r²SCAN+rVV10": -12.5, "CCSD(T) on a cluster": -20.2, "HSE06-D3(BJ)": -14.5, "rev-vdW-DF2": -7.9, "RPBE": null, "ωB97M-V on a cluster": -17.6}, "spread_in_decades": 12.3}]}]}, "notes": ["Where two minima follow each other on the path, the saddle between them wasn't located. They can differ in conformation or in bonding.", "A separate search over sites and conformers found no product of this equation alone that lies more than 0.05 eV below this path's."], "states": {"about": "All of these are r²SCAN+rVV10's, unless a key names another method. An atom's number is its place in the cell, and a bonded neighbour is any atom within about 1.3 times the sum of the covalent radii, which at a saddle can be a mere contact. Energies count from the surface before the step, with any arriving gas far away. An imaginary wavenumber is from DFT's curvature along a direction that the optimiser's model gave, so its size is roughly a lower limit. Stiff vibrations are the harmonic ones above 1300 cm⁻¹, of the atoms around the reacting bonds alone. An atom's moment is that within its Voronoi cell. A slab's gap and edges are those of the whole thin slab at its k-points, surface states and underside included, so they aren't the material's own. Those points omit Γ, so they can overstate even the slab's gap, and serve only to compare states. Where a molecule has no bound empty level, its LUMO is a state of its box. The dipole is the whole cell's, and is positive where its positive end is on top. Bader's charges are left out where their basins were doubtful, and on a slab with covalent bonds between like atoms, where their signs can mislead. Hirshfeld's are on another scale, and are usually several times smaller. ", "in_order": [{"state": "the surface before the step", "is": "a minimum", "stiff_vibrations_per_cm": [2150, 2152], "bonded_neighbours_Å": {"Si49": "Si58 2.33, Si56 2.33, Si46 2.33"}, "hirshfeld_charges_e": {"Si49": 0.02}, "moments_muB": {"cell": 1.0, "Si49": 0.66}, "gap_eV": {"r²SCAN+rVV10": 1.21, "HSE06-D3(BJ)": 1.57}, "band_edges_from_the_vacuum_eV": {"r²SCAN+rVV10": {"highest_filled": -5.07, "lowest_empty": -3.87}, "HSE06-D3(BJ)": {"highest_filled": -5.28, "lowest_empty": -3.71}}, "dipole_e_Å": -0.01}, {"state": "the arriving gas", "is": "a molecule of CHF₃", "lengths_Å": {"F86–C84": 1.34}, "stiff_vibrations_per_cm": [1368, 1372, 3106], "bonded_neighbours_Å": {"C84": "H85 1.09, F86 1.34, F88 1.34, F87 1.34", "F86": "C84 1.34"}, "hirshfeld_charges_e": {"C84": 0.25, "F86": -0.1}, "homo_lumo_gap_eV": {"r²SCAN+rVV10": 9.81, "HSE06-D3(BJ)": 10.62}}, {"state": "the adsorbed complex", "is": "a minimum off the path, the lowest that was found with the gas whole, which may lie at another site", "energy_eV": -0.18, "lengths_Å": {"F86–C84": 1.34, "H85–Si49": 2.99, "C84–H78": 2.88}, "stiff_vibrations_per_cm": [1363, 1371, 2154, 2156, 3070], "bonded_neighbours_Å": {"Si49": "Si56 2.33, Si58 2.33, Si46 2.33", "H78": "Si55 1.49", "C84": "H85 1.09, F88 1.34, F87 1.34, F86 1.34", "H85": "C84 1.09", "F86": "C84 1.34"}, "hirshfeld_charges_e": {"Si49": 0.02, "H78": -0.07, "C84": 0.24, "H85": 0.02, "F86": -0.09}, "moments_muB": {"cell": 1.0, "Si49": 0.58}, "gap_eV": {"r²SCAN+rVV10": 1.16, "HSE06-D3(BJ)": 1.52}, "dipole_e_Å": -0.28}, {"state": "the path's start", "is": "a minimum", "energy_eV": -0.14, "lengths_Å": {"Si49–F86": 4.64, "F86–C84": 1.34}}, {"state": "intermediate 1", "is": "a minimum", "energy_eV": -0.14, "lengths_Å": {"Si49–F86": 3.82, "F86–C84": 1.34}}, {"state": "the saddle", "is": "a saddle", "energy_eV": 0.97, "lengths_Å": {"Si49–F86": 2.02, "F86–C84": 1.71}, "angles_deg": {"C84–F86–Si49": 177}, "imaginary_wavenumber_per_cm": 693, "stiff_vibrations_per_cm": [1355, 2142, 2144, 3160], "bonded_neighbours_Å": {"Si49": "F86 2.02, Si56 2.32, Si58 2.32, Si46 2.32", "C84": "H85 1.09, F88 1.31, F87 1.31, F86 1.71", "F86": "C84 1.71, Si49 2.02"}, "hirshfeld_charges_e": {"Si49": 0.08, "C84": 0.23, "F86": -0.15}, "moments_muB": {"cell": 1.0, "Si49": 0.35, "C84": 0.26}, "gap_eV": {"r²SCAN+rVV10": 0.88, "HSE06-D3(BJ)": 1.14}, "dipole_e_Å": 0.16}, {"state": "the path's end", "is": "a minimum", "energy_eV": -0.51, "lengths_Å": {"Si49–F86": 1.62, "F86–C84": 3.07}, "stiff_vibrations_per_cm": [1315, 2146, 2148, 3092], "bonded_neighbours_Å": {"Si49": "F86 1.62, Si58 2.34, Si56 2.34, Si46 2.35", "C84": "H85 1.09, F88 1.33, F87 1.33", "F86": "Si49 1.62"}, "hirshfeld_charges_e": {"Si49": 0.18, "C84": 0.14, "F86": -0.19}, "moments_muB": {"cell": 1.0, "C84": 0.71}, "gap_eV": {"r²SCAN+rVV10": 2.08, "HSE06-D3(BJ)": 2.51}, "dipole_e_Å": -0.06}, {"state": "the surface after the step", "is": "a minimum", "lengths_Å": {"Si49–F86": 1.62}, "stiff_vibrations_per_cm": [2147, 2150], "bonded_neighbours_Å": {"Si49": "F86 1.62, Si58 2.34, Si56 2.34, Si46 2.35", "F86": "Si49 1.62"}, "hirshfeld_charges_e": {"Si49": 0.18, "F86": -0.19}, "gap_eV": {"r²SCAN+rVV10": 2.08, "HSE06-D3(BJ)": 2.51}, "band_edges_from_the_vacuum_eV": {"r²SCAN+rVV10": {"highest_filled": -5.45, "lowest_empty": -3.37}, "HSE06-D3(BJ)": {"highest_filled": -5.69, "lowest_empty": -3.18}}, "dipole_e_Å": -0.1}, {"state": "the leaving gas", "is": "a molecule of CHF₂", "stiff_vibrations_per_cm": [1313, 3106], "bonded_neighbours_Å": {"C84": "H85 1.09, F87 1.33, F88 1.33"}, "hirshfeld_charges_e": {"C84": 0.13}, "moments_muB": {"molecule": 1.0, "C84": 0.74}, "homo_lumo_gap_eV": {"r²SCAN+rVV10": 3.58, "HSE06-D3(BJ)": 4.52}}]}, "structures": {"about": "Positions in Å of the reacting groups and the atoms that hold them, with the vacuum along +z. The minima and saddles are r²SCAN+rVV10's. The slab is periodic in its plane, so two bonded atoms may be printed a cell apart.", "the path's start": "Si46 5.77 2.71 12.96; Si49 5.77 4.12 14.81; Si56 3.84 5.42 14.88; Si58 7.69 5.42 14.88; C84 5.72 2.15 18.53; H85 5.72 2.20 19.62; F86 5.75 0.87 18.12; F87 6.79 2.78 18.03; F88 4.62 2.73 18.03", "the saddle": "Si46 5.77 2.72 12.96; Si49 5.77 4.12 14.82; Si56 3.84 5.42 14.87; Si58 7.69 5.42 14.87; C84 5.77 2.07 17.93; H85 5.77 1.03 17.60; F86 5.77 2.96 16.47; F87 6.86 2.46 18.54; F88 4.69 2.47 18.55", "the path's end": "Si46 5.77 2.71 12.95; Si49 5.77 4.09 14.85; Si56 3.84 5.43 14.87; Si58 7.69 5.43 14.87; C84 5.79 0.94 18.30; H85 5.79 -0.07 18.71; F86 5.77 3.13 16.15; F87 6.89 1.64 18.59; F88 4.69 1.63 18.58"}, "run_times": ["search for the step's paths with the learned potential PET-MAD and D3(BJ) (88 atoms): 3,119 s on 16 vCPUs (AMD EPYC).", "starts for a second search with the learned potential PET-MAD and D3(BJ) (88 atoms): 365 s on 8 vCPUs (AMD EPYC).", "searches for saddles and their ends with a learned potential, and not DFT (88 atoms): 26 s on one shared H100.", "single points on a second search's paths with the learned potential PET-MAD and D3(BJ) (88 atoms): 106 s on 4 vCPUs (AMD EPYC).", "search for the lowest product with the learned potential PET-MAD and D3(BJ) (88 atoms): 136 s on 16 vCPUs (Intel Xeon).", "first guesses at the step's saddles with the learned potential PET-MAD and D3(BJ) (88 atoms): 267 s on 16 vCPUs (AMD EPYC).", "relaxations with a learned potential, and not DFT (84 atoms): 11 s on one shared H100.", "checks of the proposed structures with the learned potential PET-MAD and D3(BJ) (88 atoms): 35 s on 8 vCPUs (Intel Xeon).", "single points of a molecule or a capped cluster in HSE06-D3(BJ), ωB97M-V, r²SCAN+rVV10, in a triple-zeta basis, in PySCF, 7 runs (4 to 18 atoms): 31 to 441 s each on 8 vCPUs (AMD EPYC, Intel Xeon).", "CCSD(T) of a molecule or a capped cluster in a triple-zeta basis, with MP2 in a quadruple-zeta one, in PySCF, 4 runs (13 to 18 atoms): 196 to 4,011 s each on 16 vCPUs (AMD EPYC, Intel Xeon).", "CCSD(T) of a molecule or a capped cluster in a triple-zeta basis, with MP2 in a quadruple-zeta one, in PySCF, 3 runs (4 to 14 atoms): 25 to 109 s each on 8 vCPUs (AMD EPYC, Intel Xeon)."]}